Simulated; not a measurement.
{"material": "amorphous Al₅₉Si₂₇Ti₁₄ oxide", "family": "amorphous high-κ oxides", "design": {"base": "Al", "second": "Si", "second_percent": 27, "third": "Ti", "third_percent": 14, "fourth": null, "fourth_percent": 0, "nitrogen": 0}, "nominal_atomic_percent": {"Al": 21.81, "O": 63.03, "Si": 9.98, "Ti": 5.18}, "method": "One cell of this glass, which learned potentials quenched from the melt and DFT then relaxed. One cell's values scatter about the glass's. Springs kept the hot anions from pairing. So fast a quench leaves more disorder than a real glass has, and the composition may really crystallise or unmix. VASP then calculated the cells in r²SCAN+rVV10 at one k-point, without spin. A cell counts as relaxed if no force is over 0.15 eV/Å. A learned potential proposes how the ions follow a strain or a field, and directions in which it slides are pinned. That can leave one cell's modulus a fifth too high. The moduli are Voigt's averages, an upper bound. Neighbours are counted within 1.32 times the cation's usual distance to its three nearest anions, and their means are over the cations. The mean bond length averages each kind of bond's median. The formation energy is from the elements' crystals and molecules, whose runs had their own cutoff and k-meshes, with no correction. The electrons' responses are plain r²SCAN's. The spectrum is of independent electrons on a finer mesh, with the empty bands raised by HSE06's shift. Tauc's line is fitted where α is 30,000 to 200,000 per cm, and no gap is given where it ends well below the cells' lowest transitions. The index is at 633 nm, from ε∞ in a finite field, with that spectrum's dispersion.", "check_against_measurements": {"summary": "Against measurements on dense films and bulk glasses of oxides and oxynitrides, this method's mean error, and its root-mean-square error in a change, were: density 1% low and 5% (45 cases); Young's modulus 18% low and 21% (29 cases); index 1% high and 3% (34 cases); dielectric constant κ 3% low and 37% (76 cases); Tauc gap 13% low and 23% (31 cases, and 1 with no value). Over amorphous materials of all sorts, they were 1% high and 2% for 50 bond lengths, and 1% high and 13% for 53 coordination numbers. No formation energy or thermal conductivity was compared.", "properties": {"density": {"bar": "met", "least_change_taken_as_resolved": "12%"}, "Young's modulus": {"bar": "missed, with an error in a change of 21% (23% among films), against a bar of 11% and 64% for predicting no change", "least_change_taken_as_resolved": "26%"}, "refractive index": {"bar": "missed, with an error in a change of 4.1% among films, against a bar of 3.5% and 19% for predicting no change", "least_change_taken_as_resolved": "7%"}, "dielectric constant κ": {"bar": "missed, with an error in a change of 37% (45% among films), against a bar of 15% and 90% for predicting no change", "least_change_taken_as_resolved": "57%"}, "Tauc gap": {"bar": "missed, with an error in a change of 23%, against a bar of 9% and 39% for predicting no change", "least_change_taken_as_resolved": "26%"}, "mean bond length": {"bar": "missed, with an error in a change of 2.7% among films, against a bar of 2% and 22% for predicting no change", "least_change_taken_as_resolved": "4%"}, "mean coordination number": {"bar": "missed, with an error in a change of 13% (15% among films), against a bar of 10% and 69% for predicting no change", "least_change_taken_as_resolved": "17%"}}}, "atoms_in_the_cell": {"Al": 22, "O": 63, "Si": 10, "Ti": 5}, "density_g_per_cm3": 3.015, "youngs_modulus_gpa": 125.106, "mean_coordination": 4.595, "mean_bond_length_angstrom": 1.792, "formation_energy_ev_per_atom": -3.121, "bulk_modulus_gpa": 85.949, "shear_modulus_gpa": 49.748, "failures": [], "structure_from_the_learned_potential": {"cubic_cell_side_angstrom": 10.625, "positions_angstrom": {"Al": [[5.17, 7.542, 0.301], [7.828, 7.136, 1.954], [2.453, 7.124, 7.973], [0.14, 4.445, 1.812], [7.138, 1.081, 1.443], [1.411, 9.073, 1.361], [9.409, 2.996, 8.434], [4.913, 8.108, 5.816], [9.329, 8.382, 10.137], [0.928, 1.066, 2.982], [4.45, 9.739, 1.875], [2.459, 6.678, 4.821], [5.78, 6.861, 8.011], [7.651, 7.961, 5.234], [4.511, 2.739, 6.717], [9.515, 9.529, 2.194], [7.745, 5.438, 4.007], [6.39, 3.055, 3.981], [3.685, 1.274, 4.055], [7.9, 4.027, 1.328], [6.817, 9.413, 10.123], [5.39, 1.749, 9.705]], "O": [[8.311, 5.415, 2.288], [9.144, 2.334, 6.727], [3.7, 9.324, 5.886], [8.896, 0.639, 1.382], [0.78, 1.487, 1.279], [7.02, 2.707, 2.146], [2.6, 4.825, 4.552], [7.447, 0.321, 7.265], [2.197, 2.143, 3.631], [8.39, 9.779, 3.594], [0.624, 9.946, 2.755], [0.607, 3.824, 5.916], [6.18, 0.019, 2.531], [2.009, 6.099, 6.51], [2.841, 9.76, 0.548], [5.302, 9.336, 0.38], [9.563, 7.653, 2.603], [9.732, 6.982, 9.26], [0.982, 7.391, 4.335], [10.247, 1.742, 3.994], [0.254, 5.475, 0.431], [4.146, 7.325, 7.493], [6.003, 5.216, 8.39], [6.412, 7.273, 6.389], [7.9, 4.705, 10.358], [6.985, 1.303, 4.67], [1.681, 6.108, 9.238], [1.464, 8.573, 7.996], [3.95, 1.231, 5.868], [9.549, 3.22, 1.389], [5.76, 3.336, 10.263], [3.534, 10.527, 3.09], [4.453, 7.996, 2.211], [5.948, 3.179, 5.831], [0.002, 5.187, 3.37], [8.297, 9.374, 9.066], [6.679, 0.683, 10.392], [1.769, 0.265, 6.735], [8.973, 6.533, 4.866], [10.318, 4.446, 8.576], [8.017, 8.549, 0.795], [6.075, 4.863, 3.746], [1.881, 4.075, 1.666], [6.203, 7.83, 9.403], [4.618, 2.681, 3.505], [10.486, 9.155, 0.531], [8.674, 8.757, 6.386], [1.841, 7.357, 1.516], [10.087, 10.46, 7.708], [5.463, 1.932, 7.941], [1.45, 0.249, 9.32], [3.773, 10.379, 8.37], [7.632, 3.203, 8.326], [9.711, 1.908, 9.749], [3.833, 1.36, 10.36], [3.117, 3.695, 6.95], [6.265, 9.293, 4.949], [4.154, 7.033, 4.61], [3.817, 6.598, 10.386], [6.244, 6.547, 1.302], [7.004, 7.197, 3.628], [3.844, 5.349, 2.207], [8.215, 3.775, 4.526]], "Si": [[6.963, 10.424, 4.003], [10.253, 6.722, 3.8], [2.978, 0.123, 9.839], [2.034, 4.489, 6.111], [0.995, 10.11, 7.942], [8.62, 9.847, 7.511], [3.351, 10.564, 6.776], [6.753, 4.208, 9.348], [9.958, 1.741, 0.682], [0.071, 5.724, 9.452]], "Ti": [[7.156, 2.037, 6.791], [5.168, 6.486, 2.961], [2.413, 5.955, 0.656], [9.802, 3.005, 5.105], [3.116, 3.829, 3.023]]}}, "structure_relaxed_by_dft": {"cubic_cell_side_angstrom": 10.533, "positions_angstrom": {"Al": [[5.033, 7.468, 0.252], [7.739, 6.966, 1.846], [2.673, 7.046, 8.312], [10.357, 4.428, 1.82], [7.105, 1.028, 1.479], [1.406, 9.063, 1.342], [9.464, 2.843, 8.216], [4.91, 8.014, 5.789], [9.264, 8.279, 9.984], [0.83, 1.101, 2.906], [4.407, 9.652, 1.864], [2.456, 6.672, 4.951], [5.805, 6.765, 7.915], [7.609, 7.887, 5.144], [4.498, 2.74, 6.728], [9.403, 9.37, 2.142], [7.613, 5.367, 3.947], [6.259, 3.008, 3.911], [3.595, 1.263, 4.055], [7.583, 3.952, 1.089], [6.758, 9.302, 10.033], [5.521, 1.793, 9.665]], "O": [[8.21, 5.229, 2.203], [9.16, 2.252, 6.516], [3.692, 9.229, 5.847], [8.836, 0.567, 1.373], [0.752, 1.509, 1.2], [6.917, 2.638, 2.177], [2.576, 4.807, 4.604], [7.442, 0.392, 7.208], [2.1, 2.116, 3.622], [8.304, 9.612, 3.575], [0.572, 9.881, 2.726], [0.61, 3.837, 5.979], [6.116, 10.482, 2.505], [2.075, 6.091, 6.633], [2.84, 9.795, 0.588], [5.23, 9.262, 0.338], [9.488, 7.482, 2.572], [9.649, 6.925, 9.024], [0.961, 7.256, 4.353], [10.055, 1.903, 3.791], [0.089, 5.544, 0.501], [4.207, 7.287, 7.421], [5.858, 5.096, 8.315], [6.428, 7.125, 6.293], [7.963, 4.974, 10.155], [6.889, 1.266, 4.624], [1.599, 5.923, 9.26], [1.648, 8.509, 8.255], [3.924, 1.247, 5.857], [9.297, 3.157, 1.155], [6.25, 3.295, 10.298], [3.513, 10.397, 3.123], [4.357, 7.889, 2.101], [5.861, 3.172, 5.747], [10.386, 4.992, 3.499], [8.19, 9.257, 8.956], [6.695, 0.64, 10.325], [1.768, 0.178, 6.711], [8.832, 6.457, 4.855], [10.291, 4.291, 8.561], [7.971, 8.43, 0.782], [5.945, 4.81, 3.645], [1.637, 4.125, 1.743], [6.174, 7.705, 9.33], [4.484, 2.674, 3.464], [10.411, 9.052, 0.481], [8.614, 8.743, 6.264], [1.782, 7.334, 1.528], [10.072, 10.249, 7.752], [5.539, 2.054, 7.938], [1.532, 0.43, 9.264], [3.844, 10.389, 8.335], [7.743, 3.32, 8.086], [9.57, 1.731, 9.538], [3.939, 1.491, 10.319], [3.098, 3.656, 7.031], [6.193, 9.169, 4.929], [4.13, 6.975, 4.555], [3.585, 6.758, 10.072], [6.118, 6.406, 1.217], [6.926, 7.106, 3.512], [3.731, 5.268, 2.081], [8.041, 3.747, 4.564]], "Si": [[6.886, 10.288, 3.982], [10.135, 6.607, 3.833], [3.051, 0.256, 9.796], [2.038, 4.496, 6.202], [1.082, 9.998, 8.009], [8.577, 9.778, 7.439], [3.362, 10.467, 6.745], [6.929, 4.285, 9.141], [9.832, 1.679, 0.573], [10.505, 5.625, 9.387]], "Ti": [[7.191, 2.079, 6.607], [5.06, 6.389, 2.899], [2.21, 5.907, 0.665], [9.758, 3.166, 4.945], [2.954, 3.826, 3.021]]}}, "run_times": ["melt and quench on the learned potential PET-MAD-S 1.6 (with VASP's single points, to correct its pressure), 6 runs (100 to 103 atoms): 5,352 to 9,787 s each on 4 vCPUs (AMD EPYC, Intel Xeon).", "r²SCAN+rVV10 relaxation in VASP, 6 runs (100 to 103 atoms): 242 to 1,423 s each on 16 vCPUs (AMD EPYC).", "r²SCAN response to a field in VASP, 4 runs (100 to 103 atoms): 609 to 1,912 s each on 16 vCPUs (AMD EPYC, Intel Xeon).", "r²SCAN+rVV10 force constants in VASP, 4 runs (100 to 103 atoms): 628 to 725 s each on 16 vCPUs (AMD EPYC, Intel Xeon).", "r²SCAN+rVV10 elastic constants in VASP, 6 runs (100 to 103 atoms): 749 to 1,285 s each on 16 vCPUs (AMD EPYC).", "HSE06 levels in VASP, 4 runs (100 to 103 atoms): 128 to 176 s each on 16 vCPUs (AMD EPYC).", "r²SCAN optical spectrum in VASP, 4 runs (100 to 103 atoms): 438 to 747 s each on 16 vCPUs (AMD EPYC, Intel Xeon)."]}